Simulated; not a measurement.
{"subject": "A step of wet etching: the Si–O bond of Si(OSiH₃)(OH)F–OSiH₃, attacked in water by H₂F₃⁻, with 3 further water molecules", "context": "The cluster is a free molecule that stands for one site of SiO₂, with no lattice to hold it. The etchant is met in concentrated HF. Clusters and etchants are crossed systematically, so this needn't be a workable etch, and one step's rate isn't a film's etch rate.", "cluster_smiles": "O[Si:1](F)(O[SiH3])[O:2][SiH3]", "etchant_smiles": "[F-:3].F.F", "numbered_atoms": "1 is the centre, 2 leaves it, and 3 or an atom like it attacks. Protons on N, O, S and halogens are free to move, so the names are of the starting forms.", "total_charge": -1, "method": {"search": "A learned potential (OrbMol-v2), with a correction for the solvent that we fitted to DFT, searched at random for the complexes, intermediates and saddles, with protons passing directly or by way of the other molecules. It kept only paths on which the named etchant breaks the named bond, though a water may bind the centre too, and which leave the cluster's other bonds whole. So an attack by another of the molecules, on another bond or on a capping group may be faster. Most of that search ran on a quicker network that we taught to copy the potential, which then refined the lowest. All structures are closed shells, so no path by way of radicals, or of the solid's own electrons and holes, was searched.", "structures_and_vibrations": "B3LYP-D4 in PySCF, in a C-PCM continuum of water with SMD's radii (but at least 2 Å for metals), then converged the lowest candidates, followed each saddle downhill to both its ends by relaxations in short steps, and gave the vibrations, by differences of its forces. Its basis is def2-SVP on H to F, and def2-TZVP on heavier atoms without the main groups' f functions, with diffuse functions on N, chalcogens and halogens. Every structure, vibration and energy here is from DFT or beyond. ", "energies": "Final energies are single points by PySCF, in the def2-TZVPD basis with density fitting, in SMD's continuum of water at 25 °C, with SMD18's radii for Br and I and at least 2 Å for each metal. Elements past Kr have def2's scalar-relativistic core potentials, and there is no other relativity, no spin–orbit coupling and no counterpoise correction. The second continuum is C-PCM, with 1.2 times the van der Waals radii (1.32 Å for H, and at least 2.4 Å for metals) and no surface tensions. The values in a vacuum are on the same structures. There most ions with two or more negative charges don't bind their last electrons, which only the basis holds in. CCSD(T) is a composite estimate of its basis limit in a vacuum, with ωB97M-V's solvation energy added: Hartree–Fock in quadruple zeta, MP2's correlation extrapolated from triple and quadruple zeta (both by PySCF), and Psi4's DLPNO-CCSD(T) less its local MP2 in triple zeta, with its normal cut-offs, but for a tight one on pairs and looser ones on triples. The bases are jun-cc-pV(n+d)Z for H, B to F and Al to Cl, cc-pwCVnZ for the d block, and aug-cc-pwCVnZ less its highest diffuse shell for the heavier p block, with core potentials from Cu on. The d block's outer cores and the heavier p block's d shells are correlated, and other cores are frozen. On 14 small reactions of ours, the local approximation was 0.014 eV (0.6% of their mean size) from canonical CCSD(T) on average, and at most 0.04 eV (3%), and bound every complex a little too weakly.", "charges_and_bond_orders": "Charges, Wiberg's bond orders (both in intrinsic atomic orbitals) and frontier levels are ωB97M-V's in SMD. Atoms are numbered by their lines in that point's own structure, and angles are in degrees.", "free_energies": "A free energy adds to each method's energy the zero-point and thermal terms of a rigid rotor and harmonic oscillator, with Grimme's free-rotor entropy for soft modes, at 1 mol/L. Each state is the lowest arrangement that was found for it, with no symmetry number or entropy of conformers, so values are for one bond. Changes of conformer and of hydrogen bonds, the moves of protons away from an intermediate's centre or within the reactants' and products' complexes, and a metal's uptake of water are all taken to be fast.", "barriers_and_rates": "The barrier is the largest rise in free energy along the path, from the separate reactants, their complex, or any intermediate that is reached before that rise's top. B3LYP-D4, with estimated thermal terms, judges which minima off the path are so reached. But where such a minimum seemed deep enough to raise the barrier, and its way in lay within about 30 kJ/mol of that top, ωB97M-V at 25 °C settles it for all methods. Every method's barrier is along the path that is lowest by ωB97M-V, which needn't be its own lowest. Rates are Eyring's, with no tunnelling or recrossing. The continuum is that of pure water at 25 °C at every temperature, which is a rough stand-in for a hot or concentrated bath, and its own entropy is counted in the energy. Bringing molecules together costs a gas's entropy here, so a barrier from the separate reactants probably grows too fast with temperature, by roughly 15 kJ/mol in 100 K, and these rates give no reliable activation energy."}, "known_errors": "These calculations missed their check against measurements, in every method. On 31 measured rates of molecules in water, ωB97M-V's barriers are 13 kJ/mol (17%) off on average, which is over a hundredfold in rate. It orders 49 of 53 clearly different pairs of molecules' rates rightly, but its differences are about as far off as the measured ones are large. Against 19 etch rates of Si, Ge and their compounds, each taken as one site's barrier, it's 27 kJ/mol (30%) off, and orders only 16 of 21 clear pairs rightly, so it doesn't predict selectivities. Its 22 activation energies are 30 kJ/mol (51%) too low on average. No molecule tested an oxidation, fluoride's attack on Si, or any bond of Si or Ge but Si–O, and nothing tested HfO₂, ZrO₂, a low-k film or any III–V compound but AlN. For Si–O bonds, ωB97M-V's barriers are 13 kJ/mol (19%) too high on average for four methylsiloxanes with H₃O⁺ and OH⁻, but 30 (30%) too low against six etch rates of silica. In our own tests, three new searches in place of the one, with an earlier and less thorough way of following them up, moved 102 barriers by 4 kJ/mol (6%) on average, 13 of them by over 10, and by at most 26. Converging and vibrating the structures again in a triple-zeta basis on every atom moved 21 smaller cases' barriers by 1.2 kJ/mol (1.4%) on average, and by at most 4. The forces leave out the grid's response. Adding it, on a finer grid, moved 34 structures' free energies by 0.3 kJ/mol on average (0.4% of a typical barrier), and by at most 3.", "separate_reactants": {"about": "The zero of every level is the cluster alone at 1 mol/L, and the etchant together with its waters at 1 mol/L, each in the continuum.", "cluster": {"centre": "Si2", "centre's_charge": 2.02, "centre's_neighbours": [{"atoms": "Si2–O6", "group": "O(Si), which leaves", "length_ang": 1.603, "bond_order": 0.75, "charge": -1.02, "hydrogen_bonds_accepted": 0}, {"atoms": "Si2–O1", "group": "OH", "length_ang": 1.622, "bond_order": 0.77, "charge": -0.91, "hydrogen_bonds_accepted": 0, "angle_from_the_leaving_atom": 109}, {"atoms": "Si2–F3", "group": "F", "length_ang": 1.608, "bond_order": 0.62, "charge": -0.58, "hydrogen_bonds_accepted": 0, "angle_from_the_leaving_atom": 107}, {"atoms": "Si2–O4", "group": "O(Si)", "length_ang": 1.606, "bond_order": 0.75, "charge": -1.02, "hydrogen_bonds_accepted": 0, "angle_from_the_leaving_atom": 113}], "highest_filled_eV": -11.228, "lowest_empty_eV": 0.647}, "etchant_with_its_waters": {"molecules": "HF₂⁻ + HF + 3 H₂O", "highest_filled_eV": -11.493}}, "mechanism": "associative: the centre takes a new group, and the bond breaks afterwards", "lowest_path_found": [{"point": "the reactants' complex", "molecules": "Si₃H₇O₃F + HF₂⁻ + HF + 3 H₂O", "free_energy_at_25_C_kJ_per_mol": {"ωB97M-V": 19.0, "PBE0-D3(BJ)": 15.8, "r²SCAN-D4": 9.0, "LC-ωPBE-D3(BJ)": 21.2, "ωB97M-V in C-PCM": 21.8}, "energy_without_thermal_terms_by_ωB97M-V_kJ_per_mol": -42.9, "centre": "Si2", "centre's_charge": 2.0, "centre's_neighbours": [{"atoms": "Si2–O6", "group": "O(Si), which leaves", "length_ang": 1.61, "bond_order": 0.74, "charge": -1.02, "hydrogen_bonds_accepted": 0}, {"atoms": "Si2–O1", "group": "OH", "length_ang": 1.615, "bond_order": 0.79, "charge": -0.92, "hydrogen_bonds_accepted": 1, "angle_from_the_leaving_atom": 113}, {"atoms": "Si2–F3", "group": "F", "length_ang": 1.608, "bond_order": 0.63, "charge": -0.58, "hydrogen_bonds_accepted": 0, "angle_from_the_leaving_atom": 106}, {"atoms": "Si2–O4", "group": "O(Si)", "length_ang": 1.608, "bond_order": 0.75, "charge": -1.02, "hydrogen_bonds_accepted": 0, "angle_from_the_leaving_atom": 112}], "imaginary_modes_counted_as_real_per_cm": ["6i"]}, {"point": "saddle 1", "what": "Between the two ends of its descents, Si2–F9 forms.", "unstable_mode_per_cm": "143i", "that_mode_mostly_changes": ["Si2–F9"], "free_energy_at_25_C_kJ_per_mol": {"ωB97M-V": 29.5, "PBE0-D3(BJ)": 40.2, "r²SCAN-D4": 26.9, "LC-ωPBE-D3(BJ)": 41.4, "ωB97M-V in C-PCM": 39.5}, "energy_without_thermal_terms_by_ωB97M-V_kJ_per_mol": -49.7, "centre": "Si2", "centre's_charge": 1.96, "centre's_neighbours": [{"atoms": "Si2–O6", "group": "O(Si), which leaves", "length_ang": 1.622, "bond_order": 0.74, "charge": -1.01, "hydrogen_bonds_accepted": 0}, {"atoms": "Si2–O1", "group": "OH", "length_ang": 1.645, "bond_order": 0.74, "charge": -0.88, "hydrogen_bonds_accepted": 1, "angle_from_the_leaving_atom": 119}, {"atoms": "Si2–F3", "group": "F", "length_ang": 1.637, "bond_order": 0.57, "charge": -0.61, "hydrogen_bonds_accepted": 0, "angle_from_the_leaving_atom": 100}, {"atoms": "Si2–O4", "group": "O(Si)", "length_ang": 1.635, "bond_order": 0.71, "charge": -1.0, "hydrogen_bonds_accepted": 1, "angle_from_the_leaving_atom": 117}, {"atoms": "Si2–F9", "group": "F", "length_ang": 2.225, "bond_order": 0.19, "charge": -0.61, "hydrogen_bonds_accepted": 1, "angle_from_the_leaving_atom": 82}]}, {"point": "intermediate 1", "what": "an adduct", "molecules": "Si₃H₇O₃F₂⁻ + 2 HF + 3 H₂O", "free_energy_at_25_C_kJ_per_mol": {"ωB97M-V": 14.9, "PBE0-D3(BJ)": 21.5, "r²SCAN-D4": 6.9, "LC-ωPBE-D3(BJ)": 24.8, "ωB97M-V in C-PCM": 25.5}, "energy_without_thermal_terms_by_ωB97M-V_kJ_per_mol": -68.7, "centre": "Si2", "centre's_charge": 1.94, "centre's_neighbours": [{"atoms": "Si2–O6", "group": "O(Si), which leaves", "length_ang": 1.681, "bond_order": 0.65, "charge": -1.0, "hydrogen_bonds_accepted": 1}, {"atoms": "Si2–O1", "group": "OH", "length_ang": 1.68, "bond_order": 0.69, "charge": -0.87, "hydrogen_bonds_accepted": 1, "angle_from_the_leaving_atom": 120}, {"atoms": "Si2–F3", "group": "F", "length_ang": 1.751, "bond_order": 0.45, "charge": -0.62, "hydrogen_bonds_accepted": 1, "angle_from_the_leaving_atom": 89}, {"atoms": "Si2–O4", "group": "O(Si)", "length_ang": 1.659, "bond_order": 0.69, "charge": -1.02, "hydrogen_bonds_accepted": 0, "angle_from_the_leaving_atom": 118}, {"atoms": "Si2–F9", "group": "F", "length_ang": 1.706, "bond_order": 0.49, "charge": -0.64, "hydrogen_bonds_accepted": 0, "angle_from_the_leaving_atom": 91}]}, {"point": "saddle 2", "what": "Between the two ends of its descents, H26 moves from O11 to O6.", "unstable_mode_per_cm": "471i", "that_mode_mostly_changes": ["O11–H26", "O6–H26"], "free_energy_at_25_C_kJ_per_mol": {"ωB97M-V": 30.4, "PBE0-D3(BJ)": 36.3, "r²SCAN-D4": 20.3, "LC-ωPBE-D3(BJ)": 38.6, "ωB97M-V in C-PCM": 38.0}, "energy_without_thermal_terms_by_ωB97M-V_kJ_per_mol": -44.9, "note": "By ωB97M-V, with the thermal terms, it lies under a neighbouring minimum, and so is no barrier from that side.", "centre": "Si2", "centre's_charge": 1.96, "centre's_neighbours": [{"atoms": "Si2–O6", "group": "OH(Si), which leaves", "length_ang": 1.862, "bond_order": 0.43, "charge": -0.9, "hydrogen_bonds_accepted": 0}, {"atoms": "Si2–O1", "group": "OH", "length_ang": 1.65, "bond_order": 0.74, "charge": -0.92, "hydrogen_bonds_accepted": 1, "angle_from_the_leaving_atom": 91}, {"atoms": "Si2–F3", "group": "F", "length_ang": 1.638, "bond_order": 0.59, "charge": -0.6, "hydrogen_bonds_accepted": 0, "angle_from_the_leaving_atom": 87}, {"atoms": "Si2–O4", "group": "O(Si)", "length_ang": 1.654, "bond_order": 0.67, "charge": -1.01, "hydrogen_bonds_accepted": 0, "angle_from_the_leaving_atom": 86}, {"atoms": "Si2–F9", "group": "F", "length_ang": 1.692, "bond_order": 0.52, "charge": -0.63, "hydrogen_bonds_accepted": 0, "angle_from_the_leaving_atom": 176}], "other_changing_bonds": [{"atoms": "O6–H26", "length_ang": 1.173, "bond_order": 0.45}, {"atoms": "O11–H26", "length_ang": 1.249, "bond_order": 0.38}]}, {"point": "intermediate 2", "what": "an adduct", "molecules": "Si₃H₈O₃F₂ + HF₂⁻ + 3 H₂O", "free_energy_at_25_C_kJ_per_mol": {"ωB97M-V": 30.9, "PBE0-D3(BJ)": 38.9, "r²SCAN-D4": 27.8, "LC-ωPBE-D3(BJ)": 39.1, "ωB97M-V in C-PCM": 38.9}, "energy_without_thermal_terms_by_ωB97M-V_kJ_per_mol": -43.8, "centre": "Si2", "centre's_charge": 1.97, "centre's_neighbours": [{"atoms": "Si2–O6", "group": "OH(Si), which leaves", "length_ang": 1.921, "bond_order": 0.38, "charge": -0.85, "hydrogen_bonds_accepted": 0}, {"atoms": "Si2–O1", "group": "OH", "length_ang": 1.638, "bond_order": 0.75, "charge": -0.9, "hydrogen_bonds_accepted": 1, "angle_from_the_leaving_atom": 91}, {"atoms": "Si2–F3", "group": "F", "length_ang": 1.63, "bond_order": 0.6, "charge": -0.59, "hydrogen_bonds_accepted": 0, "angle_from_the_leaving_atom": 85}, {"atoms": "Si2–O4", "group": "O(Si)", "length_ang": 1.647, "bond_order": 0.68, "charge": -1.02, "hydrogen_bonds_accepted": 0, "angle_from_the_leaving_atom": 84}, {"atoms": "Si2–F9", "group": "F", "length_ang": 1.677, "bond_order": 0.54, "charge": -0.63, "hydrogen_bonds_accepted": 0, "angle_from_the_leaving_atom": 176}]}, {"point": "saddle 3", "what": "Between the two ends of its descents, Si2–O6 breaks.", "unstable_mode_per_cm": "155i", "that_mode_mostly_changes": ["Si2–O6"], "free_energy_at_25_C_kJ_per_mol": {"ωB97M-V": 34.9, "PBE0-D3(BJ)": 44.9, "r²SCAN-D4": 30.9, "LC-ωPBE-D3(BJ)": 48.1, "ωB97M-V in C-PCM": 40.1}, "energy_without_thermal_terms_by_ωB97M-V_kJ_per_mol": -41.3, "centre": "Si2", "centre's_charge": 2.0, "centre's_neighbours": [{"atoms": "Si2–O6", "group": "OH(Si), which leaves", "length_ang": 2.272, "bond_order": 0.21, "charge": -0.88, "hydrogen_bonds_accepted": 0}, {"atoms": "Si2–O1", "group": "OH", "length_ang": 1.618, "bond_order": 0.79, "charge": -0.91, "hydrogen_bonds_accepted": 1, "angle_from_the_leaving_atom": 85}, {"atoms": "Si2–F3", "group": "F", "length_ang": 1.61, "bond_order": 0.62, "charge": -0.58, "hydrogen_bonds_accepted": 0, "angle_from_the_leaving_atom": 80}, {"atoms": "Si2–O4", "group": "O(Si)", "length_ang": 1.62, "bond_order": 0.72, "charge": -1.01, "hydrogen_bonds_accepted": 0, "angle_from_the_leaving_atom": 80}, {"atoms": "Si2–F9", "group": "F", "length_ang": 1.641, "bond_order": 0.58, "charge": -0.61, "hydrogen_bonds_accepted": 0, "angle_from_the_leaving_atom": 176}]}, {"point": "the products' complex", "molecules": "Si₂H₄O₂F₃⁻ + SiH₄O + HF + 3 H₂O", "free_energy_at_25_C_kJ_per_mol": {"ωB97M-V": -3.7, "PBE0-D3(BJ)": 4.3, "r²SCAN-D4": -8.1, "LC-ωPBE-D3(BJ)": 7.0, "ωB97M-V in C-PCM": 6.2}, "energy_without_thermal_terms_by_ωB97M-V_kJ_per_mol": -86.1, "centre": "Si2", "centre's_charge": 2.0, "centre's_neighbours": [{"atoms": "Si2–O6", "group": "OH(Si), which leaves", "length_ang": 4.501, "bond_order": 0, "charge": -0.91, "hydrogen_bonds_accepted": 1}, {"atoms": "Si2–O1", "group": "OH", "length_ang": 1.676, "bond_order": 0.68, "charge": -0.88, "hydrogen_bonds_accepted": 1}, {"atoms": "Si2–F3", "group": "F", "length_ang": 1.719, "bond_order": 0.49, "charge": -0.64, "hydrogen_bonds_accepted": 0}, {"atoms": "Si2–O4", "group": "O(Si)", "length_ang": 1.67, "bond_order": 0.66, "charge": -1.01, "hydrogen_bonds_accepted": 1}, {"atoms": "Si2–F8", "group": "F", "length_ang": 1.687, "bond_order": 0.51, "charge": -0.65, "hydrogen_bonds_accepted": 0}, {"atoms": "Si2–F9", "group": "F", "length_ang": 1.641, "bond_order": 0.59, "charge": -0.6, "hydrogen_bonds_accepted": 0}]}], "barrier": {"at_25_C_kJ_per_mol": {"ωB97M-V": 34.9, "PBE0-D3(BJ)": 44.9, "r²SCAN-D4": 30.9, "LC-ωPBE-D3(BJ)": 48.1, "ωB97M-V in C-PCM": 40.1}, "range_over_the_methods_kJ_per_mol": 17.2, "that_range_as_percent_of_ωB97M-V's_barrier": 49, "by_ωB97M-V_it_runs": "from the separate reactants to saddle 3", "its_parts_by_ωB97M-V_kJ_per_mol": {"energy_in_a_vacuum": -97.9, "the_continuum": 56.6, "zero_point_energy": 15.1, "thermal_enthalpy": -2.4, "minus_T_times_entropy": 63.5}, "the_same_rise_by_the_structures'_B3LYP-D4_kJ_per_mol": 51.4}, "rates": [{"celsius": 25, "barrier_by_ωB97M-V_kJ_per_mol": 34.9, "log10_of_the_rate_per_second_with_1_mol_per_L_of_etchant": {"ωB97M-V": 6.7, "PBE0-D3(BJ)": 4.9, "r²SCAN-D4": 7.4, "LC-ωPBE-D3(BJ)": 4.4, "ωB97M-V in C-PCM": 5.8}, "log10_of_the_dilute_rate_constant_from_the_separate_reactants_by_ωB97M-V_L_per_mol_s": 6.7}, {"celsius": 80, "barrier_by_ωB97M-V_kJ_per_mol": 46.3, "log10_of_the_rate_per_second_with_1_mol_per_L_of_etchant": {"ωB97M-V": 6.0, "PBE0-D3(BJ)": 4.5, "r²SCAN-D4": 6.6, "LC-ωPBE-D3(BJ)": 4.1, "ωB97M-V in C-PCM": 5.2}}], "net_reaction": {"about": "That bond's reaction with the neutral reagent, between separate molecules in the continuum with no explicit water, each at 1 mol/L but for water, which is pure. Against eight measured equilibria, ωB97M-V's net reactions are 28 kJ/mol (109%) too favourable for the four in which HF replaces a borate's OH, and 6 (47%) off on average for the rest. Against the NBS tables (Wagman et al., J. Phys. Chem. Ref. Data 11, Suppl. 2, 1982), ωB97M-V in SMD hydrates a lone HF 14 kJ/mol (43%) too weakly, and a water 4 kJ/mol (16%) too strongly, which by itself makes the side with HF too high.", "smiles": "F + O[Si](F)(O[SiH3])O[SiH3] >> O[SiH3] + O[Si](F)(F)O[SiH3]", "free_energy_at_25_C_kJ_per_mol": {"ωB97M-V": -22.4, "PBE0-D3(BJ)": -20.1, "r²SCAN-D4": -25.7, "LC-ωPBE-D3(BJ)": -18.1, "CCSD(T)": -21.5, "ωB97M-V in C-PCM": -19.5}, "energy_without_thermal_terms_by_ωB97M-V_kJ_per_mol": -17.9}, "other_saddles_or_held_points": {"about": "These are the structures' own B3LYP-D4 energies, with no thermal terms, above the reactants' complex. None is on the paths above.", "list": [{"between": ["an adduct", "an adduct"], "is_a_saddle": true, "energy_kJ_per_mol": 9.9, "changing_bonds_ang": ["O–H 1.10", "O–H 1.13", "F–H 1.27", "O–H 1.29"]}, {"between": ["intermediate 1", "an adduct"], "is_a_saddle": true, "energy_kJ_per_mol": 10.1, "changing_bonds_ang": ["O–H 1.14", "F–H 1.12", "F–H 1.16", "O–H 1.29"]}, {"between": ["the products' complex", "an adduct"], "is_a_saddle": true, "energy_kJ_per_mol": 22.5, "changing_bonds_ang": ["Si–O 2.88"]}, {"between": ["the products' complex", "an adduct"], "is_a_saddle": true, "energy_kJ_per_mol": 23.4, "changing_bonds_ang": ["Si–O 2.71"]}, {"between": ["an adduct", "an adduct"], "is_a_saddle": true, "energy_kJ_per_mol": 37.6, "changing_bonds_ang": ["Si–F 2.23", "F–H 1.11", "F–H 1.48", "O–H 1.24", "O–H 1.02"]}, {"between": ["the products' complex", "intermediate 1"], "is_a_saddle": true, "energy_kJ_per_mol": 41.3, "changing_bonds_ang": ["Si–O 1.88", "O–H 1.23", "O–H 1.19"]}]}, "starts_in_the_search": 9083, "series": ["Si(OSiH₃)–OSiH₃, with OH or F on the centre, in which what changes is the number of F groups on the centre", "Si(OSiH₃)(OH)F–OSiH₃ with each etchant"], "structures_ang": {"the separate cluster": ["O -0.036 1.935 1.683", "Si -0.696 0.693 0.876", "F -2.232 0.541 1.327", "O 0.033 -0.699 1.204", "Si 0.593 -2.206 0.819", "O -0.705 1.048 -0.687", "Si 0.006 1.162 -2.175", "H 0.151 1.854 2.631", "H -0.295 -3.216 1.436", "H 1.966 -2.336 1.355", "H 0.599 -2.362 -0.654", "H 0.377 2.574 -2.418", "H -0.974 0.709 -3.186", "H 1.213 0.304 -2.208"], "the reactants' complex": ["O -0.990 -0.298 1.402", "Si -1.036 1.315 1.474", "F -1.164 1.782 3.007", "O -2.355 1.848 0.723", "Si -3.254 2.078 -0.643", "O 0.310 1.996 0.912", "Si 1.190 2.659 -0.319", "F 1.161 -4.002 1.186", "F 2.751 -0.296 0.133", "F 1.698 -3.910 -1.033", "O 1.213 -1.475 2.065", "O 1.603 -1.377 -1.646", "O -1.003 -0.740 -1.358", "H 0.637 -1.146 -1.585", "H -2.362 2.477 -1.757", "H -4.229 3.154 -0.359", "H -3.965 0.824 -0.982", "H 1.156 1.776 -1.504", "H 0.594 3.972 -0.668", "H 2.576 2.851 0.158", "H 1.424 -3.970 0.097", "H 1.651 -2.355 -1.460", "H 1.192 -2.420 1.776", "H 1.852 -1.042 1.458", "H -0.142 -0.788 1.684", "H 2.239 -0.765 -0.673", "H -1.115 -0.758 -0.383", "H -1.633 -1.390 -1.702"], "saddle 1": ["O -1.706 -0.009 1.154", "Si -0.191 -0.560 1.479", "F -0.640 -2.103 1.795", "O 0.823 -0.864 0.233", "Si 2.216 -0.199 -0.381", "O 0.498 -0.175 2.896", "Si 1.092 1.129 3.719", "F 0.309 -0.694 -3.626", "F 0.324 1.551 1.003", "F -0.371 2.613 -0.945", "O -1.340 0.790 -2.716", "O -0.406 -2.642 -1.735", "O -2.696 -1.065 -1.287", "H 0.059 -2.231 -0.981", "H 1.921 0.890 -1.333", "H 3.076 0.290 0.718", "H 2.905 -1.297 -1.098", "H 2.329 1.647 3.095", "H 0.077 2.201 3.828", "H 1.414 0.633 5.079", "H -0.968 1.442 -2.078", "H -0.051 2.148 -0.077", "H -0.376 -0.020 -3.233", "H -1.916 0.179 -2.178", "H -1.774 0.944 0.998", "H -0.109 -2.106 -2.498", "H -1.999 -1.743 -1.448", "H -2.502 -0.747 -0.380"], "intermediate 1": ["O -1.726 0.231 -0.585", "Si -0.995 -0.843 0.480", "F 0.056 -1.379 -0.814", "O -1.561 -2.389 0.683", "Si -1.205 -3.853 0.020", "O 0.361 -0.381 1.359", "Si 0.486 0.012 2.968", "F -0.152 2.483 -3.072", "F -2.022 -0.264 1.712", "F 1.450 3.138 0.454", "O 2.299 0.972 -0.046", "O 1.470 0.291 -2.512", "O -0.912 2.841 -0.818", "H -0.100 2.989 -0.279", "H -1.503 -3.882 -1.433", "H 0.218 -4.215 0.237", "H -2.061 -4.853 0.703", "H -0.103 -1.045 3.821", "H 1.939 0.112 3.245", "H -0.146 1.318 3.266", "H 1.852 2.183 0.229", "H 1.680 0.371 0.436", "H 2.106 0.788 -1.008", "H 0.883 1.024 -2.791", "H -0.485 2.663 -2.108", "H 0.880 -0.358 -2.078", "H -1.460 0.097 -1.507", "H -1.249 1.948 -0.562"], "saddle 2": ["O 0.787 0.849 0.991", "Si -0.850 1.046 0.952", "F -1.741 0.052 1.901", "O -1.620 2.071 -0.093", "Si -2.125 3.641 -0.100", "O -1.015 -0.246 -0.378", "Si -1.639 0.003 -1.911", "F 3.349 -2.848 0.893", "F -0.808 2.197 2.191", "F 2.045 -2.769 -1.029", "O -0.178 -2.425 0.267", "O 2.049 -0.097 -1.211", "O 1.316 -1.652 2.391", "H 2.077 -1.084 -1.209", "H -0.984 4.563 0.116", "H -3.151 3.869 0.945", "H -2.717 3.892 -1.434", "H -3.078 0.339 -1.861", "H -0.884 1.037 -2.647", "H -1.471 -1.303 -2.595", "H 2.788 -2.835 0.015", "H 2.977 0.181 -1.200", "H 0.256 -2.253 1.148", "H 0.601 -2.627 -0.326", "H 1.216 0.451 0.189", "H -0.622 -1.312 -0.089", "H 1.282 -0.724 2.081", "H 2.139 -2.015 2.003"], "intermediate 2": ["O 0.883 0.922 0.315", "Si -0.664 0.986 0.851", "F -1.100 -0.012 2.064", "O -1.829 1.817 0.036", "Si -2.443 3.348 -0.017", "O -1.149 -0.466 -0.308", "Si -2.113 -0.334 -1.689", "F 3.613 -2.216 1.382", "F -0.340 2.227 1.932", "F 2.215 -2.827 -0.362", "O -0.296 -2.748 0.310", "O 1.703 -0.607 -1.728", "O 2.970 0.403 2.116", "H 1.947 -1.455 -1.284", "H -1.366 4.330 -0.288", "H -3.114 3.685 1.260", "H -3.429 3.373 -1.121", "H -2.022 -1.666 -2.328", "H -3.515 -0.049 -1.327", "H -1.565 0.699 -2.589", "H 2.987 -2.501 0.596", "H 2.538 -0.246 -2.062", "H -0.366 -2.884 1.268", "H 0.674 -2.818 0.095", "H 1.121 0.337 -0.455", "H -0.784 -1.412 -0.048", "H 3.207 -0.516 1.880", "H 2.240 0.629 1.501"], "saddle 3": ["O 0.771 0.787 1.044", "Si -0.790 1.176 1.214", "F -1.710 0.113 1.998", "O -1.556 2.107 0.131", "Si -2.098 3.636 -0.186", "O -1.134 -0.349 -0.435", "Si -1.679 0.018 -1.959", "F 3.429 -2.784 0.924", "F -0.645 2.232 2.462", "F 2.202 -2.705 -1.033", "O -0.157 -2.653 0.250", "O 1.910 -0.067 -1.180", "O 1.356 -1.695 2.425", "H 2.034 -1.049 -1.174", "H -0.977 4.599 -0.082", "H -3.164 4.000 0.776", "H -2.636 3.629 -1.564", "H -3.094 0.452 -1.905", "H -0.860 1.090 -2.570", "H -1.572 -1.211 -2.784", "H 2.890 -2.766 0.014", "H 2.807 0.299 -1.211", "H 0.233 -2.410 1.121", "H 0.642 -2.766 -0.318", "H 1.136 0.427 0.181", "H -0.777 -1.274 -0.216", "H 1.270 -0.788 2.070", "H 2.169 -2.047 2.008"], "the products' complex": ["O 2.189 -0.397 -1.217", "Si 2.339 -0.503 0.449", "F 2.789 1.154 0.533", "O 1.048 -0.237 1.474", "Si 0.562 1.091 2.336", "O -1.519 0.832 -1.448", "Si -0.894 2.359 -1.588", "F 1.951 -2.142 0.348", "F 3.780 -0.891 1.132", "F -0.930 -3.248 -1.153", "O -2.765 -0.073 0.680", "O -1.074 -2.084 1.351", "O -0.120 -1.315 -2.295", "H 0.775 -1.066 -1.946", "H 1.638 1.569 3.235", "H 0.129 2.189 1.443", "H -0.594 0.651 3.153", "H -1.147 2.826 -2.972", "H 0.570 2.350 -1.350", "H -1.547 3.273 -0.618", "H -0.565 -2.403 -1.660", "H -2.185 -0.820 0.992", "H -2.825 0.538 1.430", "H -1.017 -2.582 0.509", "H -1.985 0.545 -0.604", "H -0.242 -1.565 1.388", "H 2.332 0.495 -1.569", "H -0.693 -0.546 -2.032"]}, "run_times": ["search by a learned potential (OrbMol-v2) plus a model of solvation (28 atoms): 699 s on 32 vCPUs (AMD EPYC).", "convergence of saddles, with the descents to their ends, by B3LYP-D4 in C-PCM water, in PySCF, 10 runs (28 atoms): 474 to 2,397 s each on 16 vCPUs (AMD EPYC, Intel Xeon).", "relaxation of the lowest candidates by B3LYP-D4 in C-PCM water, in PySCF, 5 runs (28 atoms): 100 to 686 s each on 16 vCPUs (AMD EPYC, Intel Xeon).", "vibrations by B3LYP-D4 in C-PCM water, in PySCF, 7 runs (28 atoms): 536 to 743 s each on 32 vCPUs (AMD EPYC, Intel Xeon).", "def2-TZVPD single points in PySCF, in four functionals in SMD water, and in ωB97M-V also in C-PCM and a vacuum, 11 runs (28 atoms): 583 to 1,010 s each on 8 vCPUs (AMD EPYC, Intel Xeon).", "search by a learned potential (OrbMol-v2) plus a model of solvation, 2 runs (14 atoms): 109 to 416 s each on 16 vCPUs (AMD EPYC).", "relaxation of the lowest candidates by B3LYP-D4 in C-PCM water, in PySCF, 5 runs (2 to 14 atoms): 12 to 327 s each on 4 vCPUs (AMD EPYC).", "vibrations by B3LYP-D4 in C-PCM water, in PySCF (14 atoms): 130 s on 16 vCPUs (AMD EPYC).", "vibrations by B3LYP-D4 in C-PCM water, in PySCF, 4 runs (2 to 14 atoms): 7 to 177 s each on 4 vCPUs (AMD EPYC, Intel Xeon).", "search by a learned potential (OrbMol-v2) plus a model of solvation, 3 runs (2 to 10 atoms): 11 to 237 s each on 4 vCPUs (AMD EPYC, Intel Xeon).", "def2-TZVPD single points in PySCF, in four functionals in SMD water, and in ωB97M-V also in C-PCM and a vacuum, 5 runs (2 to 14 atoms): 11 to 255 s each on 4 vCPUs (AMD EPYC, Intel Xeon)."]}